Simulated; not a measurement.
{"formula": "TlH5P2O8", "space_group": "C2/c", "property": "Seebeck coefficient against doping and temperature", "of": {"carriers": "holes"}, "method": {"name": "Boltzmann equation at a constant relaxation time, on HSE06's bands with spin–orbit coupling", "program": "The DFT code and BoltzTraP2 26.3.1", "known_error": "In our only tests with gaps over 1 eV in r²SCAN, on three oxides and TiCoSb, whose gaps reach 2.2 eV, it fell short of all 14 measured coefficients, typically by a third. Our tests had bands that were fitted to HSE06's levels at fewer k-points. Our checks add no k-points between the lines that a note describes, so a value can occasionally be off by several times what they show, above all where many bands cross near an edge, as in a supercell."}, "notes": ["Each mass is that of one parabolic band with as many holes and the same conductivity or Seebeck coefficient.", "The values without an axis are for grains of all orientations side by side. In so low a symmetry the axes are the conductivity's principal ones, which are found anew at each doping and temperature.", "While one sign of carrier conducts, the coefficient depends on how the relaxation time changes with energy, and not on its length. The second set of values has scattering in proportion to the density of states, which in doped crystals missed measurements by more, nearly always falling short, and sometimes had the wrong sign.", "Doping only moves the Fermi level in the static crystal's bands, which is crude at 10²¹ per cm³. Phonon drag and polarons are left out, and whether the crystal can be so doped or so heated isn't calculated.", "The remaining notes are on the crystal's structure and ground state.", "The gap in r²SCAN is typically 20 to 30% too narrow, by our tests.", "With spin–orbit coupling a gap in r²SCAN is usually too narrow, so it needn't be nearer the real one than the gap without."], "caution": "Some of these results are doubtful; see the notes after them.", "structure": {"cell": {"a": 10.198, "b": 7.78, "c": 9.594, "beta": 102.09}, "sites": [["Tl", "4a", 0, 0, 0], ["H", "4e", 0, 0.3015, 0.25], ["H", "8f", 0.1598, 0.4578, 0.4806], ["H", "8f", 0.1812, 0.268, 0.8228], ["P", "8f", 0.1831, 0.4434, 0.1965], ["O", "8f", 0.0801, 0.2979, 0.1752], ["O", "8f", 0.1516, 0.4164, 0.5773], ["O", "8f", 0.1787, 0.1371, 0.8173], ["O", "8f", 0.1922, 0.4631, 0.8364]], "relaxed_in": "r²SCAN", "starting_structure": "a measured one from the Crystallography Open Database"}, "values": {"net_doping_per_cm3": [1e+18, 1e+19, 1e+20, 1e+21], "seebeck_coefficient_microvolt_per_K": {"300 K": [628, 431, 241, 97], "600 K": [747, 549, 353, 171], "900 K": [795, 596, 399, 205]}, "seebeck_coefficient_with_scattering_by_density_of_states_microvolt_per_K": {"300 K": [555, 357, 166, 7], "600 K": [688, 490, 295, 132], "900 K": [785, 587, 391, 219]}, "seebeck_coefficient_by_axis_microvolt_per_K": {"best conducting": {"300 K": [633, 436, 246, 95], "600 K": [738, 540, 343, 155], "900 K": [780, 581, 383, 188]}, "second": {"300 K": [623, 425, 235, 91], "600 K": [748, 550, 354, 175], "900 K": [800, 601, 404, 212]}, "third": {"300 K": [623, 426, 238, 113], "600 K": [769, 570, 375, 199], "900 K": [819, 621, 423, 231]}}, "conductivity_over_relaxation_time_1e18_per_ohm_m_s": {"300 K": [0.0073, 0.073, 0.67, 3.9], "600 K": [0.0034, 0.034, 0.33, 2.7], "900 K": [0.0024, 0.024, 0.24, 2.1]}, "conductivity_over_relaxation_time_by_axis_1e18_per_ohm_m_s": {"best conducting": {"300 K": [0.011, 0.11, 1.0, 6.4], "600 K": [0.0052, 0.052, 0.51, 4.0], "900 K": [0.0034, 0.034, 0.34, 2.9]}, "second": {"300 K": [0.0064, 0.063, 0.58, 3.2], "600 K": [0.0029, 0.029, 0.28, 2.2], "900 K": [0.0021, 0.021, 0.2, 1.8]}, "third": {"300 K": [0.0044, 0.043, 0.39, 2.2], "600 K": [0.0022, 0.022, 0.21, 1.8], "900 K": [0.0017, 0.017, 0.17, 1.6]}}, "fermi_level_below_the_valence_band_top_eV": {"300 K": [-0.13, -0.07, 0.0, 0.08], "600 K": [-0.34, -0.22, -0.1, 0.03], "900 K": [-0.57, -0.39, -0.21, -0.02]}, "conductivity_mass_in_electron_masses": {"300 K": [3.9, 3.9, 4.2, 7.1], "600 K": [8.2, 8.2, 8.4, 11], "900 K": [12, 12, 12, 13]}, "seebeck_mass_in_electron_masses": {"300 K": [2.8, 2.8, 2.9, 3.5], "600 K": [3.6, 3.6, 3.6, 3.7], "900 K": [3.4, 3.4, 3.4, 3.4]}, "highest_power_factor_over_relaxation_time_1e10_W_per_m_K2_s": {"300 K": 4.6, "600 K": 7.8, "900 K": 8.9}, "doping_at_that_power_factor_per_cm3": {"300 K": 3e+20, "600 K": 9e+20, "900 K": 1e+21}, "seebeck_coefficient_at_that_power_factor_microvolt_per_K": {"300 K": 162, "600 K": 179, "900 K": 205}, "gap_of_these_bands_eV": 6.23}, "ground_state": {"method": "r²SCAN", "program": "dft", "energy_above_hull_meV_per_atom": 0, "magnetic_order": "none"}, "notes_on_the_results": {"notes": ["HSE06's levels were calculated at every k-point. A rough fit to them, from r²SCAN's bands, served only to choose the first of those k-points.", "The bands have a gap of 6.23 eV, against a gap of 5.32 eV in r²SCAN with spin–orbit coupling.", "Within 0.3 eV of their top, the valence bands have maxima at Γ (one valley) and at a point near k = (0, 0.63, 0.5) (2 valleys, 0.14 eV lower). Here k is in the reciprocal axes of the conventional cell. Valleys with a barrier of under 15 meV between them count as one. Where two bands cross, the interpolation can make the crossing look like a valley.", "The sums count the calculated bands' states within 1.2 eV of the band edges, with BoltzTraP2's limit on the Fermi function's argument (fd._FD_XMAX) set to 60. For the second set, our script finds the mean squared velocity at each energy in bins of 0.005 meV, on up to eight randomly shifted k-meshes.", "BoltzTraP2 interpolated the bands from 265 k-points that symmetry leaves distinct, and misses further points near the edges by about 1 meV. The crystal's lattice planes lie up to 9.4 Å apart, so each k-point near a band edge was put on a line of 12 across the zone, at right angles to those planes. As a check, the sums were repeated with lines of half as many, and with a Fourier series that is smoother from one line to the next, each time with other random shifts. That changes the given tables of Seebeck coefficients and conductivities by 2% or less, with a coefficient's size taken as at least 86 μV/K and at most 500.", "The highest power factor is sought among the dopings of 10¹⁷ to 10²¹ per cm³ that give the coefficient the carriers' own sign, and leave the Fermi level within 0.5 eV of the gap. At 900 K it is still rising at one of those limits."]}, "run_times": {"this_property": ["r²SCAN+SOC single point with band energies, 4 runs (32 atoms, 30 k-points): from 18 s (bands at 7 k-points) to 38 s (bands at 40 k-points) on 16 vCPUs (AMD EPYC), summing to 1.8 min.", "Gaussian-process model of a hybrid's correction to the bands, 4 runs: 1 to 2 s each on 4 vCPUs (Intel Xeon), summing to 5 s.", "HSE06+SOC single point with band energies, 4 runs (32 atoms, 16 k-points, light settings): from 76 s (bands at 9 k-points) to 88 s (bands at 12 k-points) on 32 vCPUs (AMD EPYC), summing to 5.5 min.", "HSE06+SOC single point with band energies, 6 runs (32 atoms, 16 k-points, light settings): from 3.3 min (bands at 10 k-points) to 17 min (bands at 62 k-points) on 32 vCPUs (Intel Xeon), summing to 68 min.", "BoltzTraP2, band interpolation and Boltzmann transport, 3 runs (32 atoms, 14 bands): from 28 s to 30 s (both of those: 265 irreducible k-points) on 4 vCPUs (Intel Xeon), summing to 86 s.", "BoltzTraP2, band interpolation and search for valleys (32 atoms, 14 bands, 78 irreducible k-points): 3 s on 4 vCPUs (Intel Xeon).", "Together these used 40 vCPU-hours."]}}